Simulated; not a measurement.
{"material": "amorphous Fe₄₈Co₄₀P₁₂", "nominal_atomic_percent": {"Co": 40.0, "Fe": 48.0, "P": 12.0}, "how_its_cells_were_made": "The learned potential PET-OMat-S 1.0 cooled 4 melts of about 100 atoms (starting temperature 1600 to 1800 K) at 17 to 20 K/ps, with its pressure corrected to DFT's, to 45% of their starting temperature, and then to 300 K in a few ps. VASP, in r²SCAN at one k-point, with collinear spin from a ferromagnetic start, then relaxed each glass's atoms and volume at 0 K. So fast a quench leaves more disorder than a real glass has, and the composition may really crystallise or unmix.", "cell": "Number 4 of 4. One cell's values scatter about the glass's.", "atoms_in_the_cell": {"Co": 40, "Fe": 48, "P": 12}, "structure": {"method": "A learned potential's quench, relaxed in r²SCAN by VASP.", "cubic_cell_side_angstrom": 10.497, "positions_angstrom": {"Co": [[4.14, 4.32, 8.36], [8.84, 4.96, 7.65], [7.35, 7.84, 0.19], [0.18, 2.18, 2.39], [7.1, 7.26, 2.46], [10.34, 3.97, 4.09], [2.27, 2.66, 3.95], [6.94, 0.12, 7.84], [9.68, 9.38, 8.02], [7.76, 5.45, 1.0], [2.34, 9.36, 5.25], [2.35, 2.24, 1.38], [7.26, 6.46, 6.99], [0.77, 0.85, 8.34], [5.48, 2.25, 7.33], [4.33, 8.06, 5.08], [2.84, 10.05, 8.84], [1.08, 8.43, 9.39], [1.36, 8.64, 1.34], [6.92, 0.79, 2.74], [9.45, 9.38, 10.47], [7.77, 2.49, 7.01], [8.43, 3.43, 2.5], [8.89, 8.03, 3.84], [6.75, 2.17, 9.49], [4.5, 0.01, 4.08], [9.53, 6.98, 9.63], [4.86, 0.77, 9.07], [7.87, 4.44, 4.98], [7.12, 10.31, 10.36], [6.48, 3.0, 1.42], [0.2, 4.97, 9.16], [4.42, 1.84, 2.54], [4.45, 2.12, 5.28], [3.71, 5.7, 4.17], [8.74, 5.73, 3.22], [2.12, 4.32, 0.05], [10.03, 2.86, 8.08], [4.54, 6.22, 6.61], [5.83, 8.4, 6.81]], "Fe": [[1.09, 2.44, 6.18], [8.88, 1.05, 9.1], [6.7, 0.65, 5.53], [2.12, 0.34, 2.82], [6.35, 9.08, 4.1], [4.1, 4.34, 1.64], [3.41, 8.76, 2.83], [1.66, 4.34, 2.35], [5.31, 6.88, 0.88], [7.64, 8.4, 8.5], [5.64, 4.35, 5.73], [10.12, 10.19, 2.5], [5.28, 9.03, 9.26], [5.88, 4.62, 10.36], [4.52, 10.34, 6.62], [4.28, 2.76, 10.23], [8.81, 1.96, 4.36], [3.44, 10.42, 0.73], [3.17, 1.74, 7.51], [9.45, 6.32, 5.46], [6.5, 4.31, 7.99], [6.5, 2.69, 4.07], [5.46, 9.27, 1.56], [0.22, 2.66, 10.41], [7.97, 9.39, 1.94], [0.79, 0.3, 0.44], [6.26, 4.95, 2.9], [6.73, 6.67, 4.81], [2.05, 6.99, 5.78], [5.32, 6.67, 8.78], [9.53, 7.44, 1.5], [3.0, 6.49, 1.87], [3.42, 8.18, 7.55], [0.63, 6.5, 3.11], [8.46, 3.69, 9.88], [2.37, 6.05, 8.31], [10.05, 4.75, 1.3], [1.84, 3.43, 8.38], [0.44, 0.72, 4.58], [10.38, 8.83, 5.5], [3.14, 4.16, 6.22], [8.75, 1.4, 1.09], [0.07, 7.17, 7.48], [0.71, 4.9, 6.73], [1.12, 6.47, 0.32], [9.29, 0.69, 6.48], [3.29, 8.04, 10.36], [8.05, 8.71, 6.1]], "P": [[1.14, 8.7, 3.55], [1.33, 9.41, 7.24], [7.53, 6.0, 9.28], [4.41, 3.68, 3.8], [8.51, 10.22, 4.28], [5.59, 1.04, 0.82], [2.66, 0.95, 5.36], [5.0, 7.18, 3.14], [1.63, 5.03, 4.62], [3.75, 5.7, 10.21], [9.5, 3.46, 6.05], [2.38, 1.57, 9.71]]}}, "density": {"method": "The volume that VASP's r²SCAN gave after the learned potential's quench.", "known_error": "Against 31 measured amorphous metals it was 3% high on average, and its root-mean-square error in a change was 9%.", "g_per_cm3": 7.77}}